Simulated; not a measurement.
{"formula": "Ba5Sb2OSe", "space_group": "P4/mmm", "property": "surface energy and band edges", "of": {"face": "(1 0 1)", "terminations": ["Ba2O, with Ba at 1.18 Å beneath it as cut", "Ba, with Sb at 0.21 Å beneath it as cut"]}, "method": {"name": "r²SCAN+rVV10 on a slab", "program": "dft"}, "notes": ["The cut breaks 10.1 Ba–Sb (3.64 to 3.68 Å), 2.9 Ba–O (2.58 to 3.09 Å) and 2.9 Ba–Se (3.64 Å) bonds per nm², for the two new faces together.", "The slab's two sides differ, so its energy and stress are their means, and any pair of numbers is in the order of the terminations.", "The slab is bare and stoichiometric. A learned potential (PET-OMat) chose its cut.", "The values leave out spin–orbit coupling.", "The remaining notes are on the crystal's structure and ground state.", "Without spin–orbit coupling, a narrow gap in r²SCAN+rVV10 of a compound of Sb, Te, Hg or Tl can be too wide as well as too narrow.", "With spin–orbit coupling a gap in r²SCAN+rVV10 is usually too narrow, so it needn't be nearer the real one than the gap without."], "caution": "Some of these results are doubtful; see the notes after them.", "values": {"mean_surface_energy_J_per_m2": null, "ionisation_energy_eV": null, "electron_affinity_eV": null}, "structure": {"cell": {"a": 5.152, "c": 12.444}, "sites": [["Ba", "1a", 0, 0, 0], ["Ba", "2e", 0, 0.5, 0.5], ["Ba", "2h", 0.5, 0.5, 0.2518], ["Sb", "2g", 0, 0, 0.2925], ["O", "1d", 0.5, 0.5, 0.5], ["Se", "1c", 0.5, 0.5, 0]], "relaxed_in": "r²SCAN+rVV10", "starting_structure": "a calculated one from the Alexandria database", "slab": {"atoms": 45, "thickness_A": 23.8, "surface_cell": {"a": 5.15, "b": 13.47, "gamma": 90.0}}}, "ground_state": {"method": "r²SCAN+rVV10", "program": "dft", "energy_above_hull_meV_per_atom": 51, "magnetic_order": "none"}, "notes_on_the_results": {"notes": ["As cut, the slab has an electric field inside, from a polar cut or from charge that passes between its sides, and it wasn't relaxed. Another termination of this face needn't have one. Such a field tilts a slab's levels, and makes its energy depend on its thickness. So its figures are unreliable, and none is given as a value."], "on_the_method": {"known_error": "None applies, since it gives no value."}}, "run_times": {"this_property": ["The learned potential PET-OMat, first guess at the structure, which DFT may not use (9 atoms): 8 s on 4 vCPUs (AMD EPYC).", "The learned potential PET-OMat, screening and relaxations of candidate slabs, 4 runs (at most 128 atoms): from 33 s (1 face) to 3.7 min (12 faces) on 16 vCPUs (AMD EPYC), summing to 6.1 min.", "r²SCAN+rVV10 single point, 8 runs: from 10 s (9 atoms, 108 k-points) to 53 s (18 atoms, 36 k-points, cell with vacuum) on 4 vCPUs (Intel Xeon), summing to 3.1 min.", "r²SCAN+rVV10 single point, 17 runs: from 11 s (9 atoms, 715 k-points) to 8.9 min (90 atoms, 33 k-points, cell with vacuum) on 16 vCPUs, summing to 43 min.", "r²SCAN+rVV10 relaxation in a fixed cell (9 atoms, 25 k-points, cell with vacuum, 4 steps): 20 s on 4 vCPUs (Intel Xeon).", "r²SCAN+rVV10 relaxation in a fixed cell, 8 runs (cell with vacuum): from 13 s (18 atoms, 25 k-points, 6 steps) to 9.2 min (90 atoms, 14 k-points, 7 steps) on 16 vCPUs, summing to 26 min.", "r²SCAN+rVV10 single point with band energies, 4 runs (cell with vacuum): from 46 s (18 atoms, 36 k-points, bands at 17 k-points) to 18 min (90 atoms, 33 k-points, bands at 13 k-points) on 16 vCPUs (Intel Xeon), summing to 39 min.", "r²SCAN+rVV10 single point with band energies (9 atoms, 64 k-points, bands at 1 k-point): 9 s on 4 vCPUs (Intel Xeon).", "HSE06 single point with band energies (9 atoms, 64 k-points, bands at 1 k-point): 26 s on 16 vCPUs (AMD EPYC).", "HSE06 single point (9 atoms, 16 k-points, cell with vacuum): 17 s on 16 vCPUs (Intel Xeon).", "Together these used 31 vCPU-hours.", "These runs were for 6 cuts of its faces together."]}}